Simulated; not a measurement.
{"formula": "Tl3YU2Se6", "space_group": "C2/m", "property": "electric field gradients and quadrupole couplings", "method": {"name": "r²SCAN+rVV10", "program": "dft", "known_error": "In our tests on 74 crystals, none a known magnet or with a U, 83 quadrupole couplings lay typically 10% from the measured ones, but small ones can be far off, and in four salts with nearly degenerate d orbitals Fe's Mössbauer splittings were mostly 1.6 to 3 times too large."}, "notes": ["The gradients are for atoms at rest. Vzz is the tensor's principal value of largest size. A site's number counts its element's sites in the structure's order.", "Spin–orbit coupling is left out, which can move the gradients at and beside Tl and U. In our tests it moved some heavy elements' by next to nothing, and Bi's in Bi₂Se₃ by over half.", "We haven't compared a gradient at Tl1 and Tl2 with measurement, so the known error doesn't cover it.", "The gradients are those of the magnetic state, whose order, uneven filling of the orbitals or slight distortion can give a site a gradient or an asymmetry that the structure's symmetry forbids. Where it makes a site's atoms differ, the largest is given.", "The remaining notes are on the crystal's structure and ground state.", "A partly filled 5f shell has several states in r²SCAN, and a calculation can end in one that is up to 0.1 eV per atom above the lowest, with another gap and another ranking of the magnetic orders.", "The ground state's moments on uranium are the spins alone, without the orbital moments that spin–orbit coupling brings. The real moments on uranium, and their order, may be quite different, or they may vanish.", "r²SCAN puts the filled 5f levels of uranium too high and the empty ones too low, so the real gap may be much wider than r²SCAN's.", "r²SCAN+rVV10 can choose the wrong magnetic order, or give one to a crystal that really has none."], "caution": "The crystal's structure or ground state is in some doubt; see the notes after the results.", "structure": {"cell": {"a": 7.299, "b": 12.633, "c": 8.08, "beta": 107.5}, "sites": [["Tl", "2a", 0, 0, 0], ["Tl", "4g", 0, 0.332, 0], ["Y", "2d", 0, 0.5, 0.5], ["U", "4h", 0, 0.1662, 0.5], ["Se", "4i", 0.2434, 0, 0.711], ["Se", "8j", 0.2331, 0.3364, 0.709]], "relaxed_in": "r²SCAN+rVV10", "starting_structure": "a calculated one from the Alexandria database"}, "values": {"sites": {"Tl1": {"Vzz_1e21_V_per_m2": -4.66, "asymmetry": 0.15}, "Tl2": {"Vzz_1e21_V_per_m2": -4.34, "asymmetry": 0.07}, "Y": {"Vzz_1e21_V_per_m2": 0.73, "asymmetry": 0.38}, "U": {"Vzz_1e21_V_per_m2": null}, "Se1": {"Vzz_1e21_V_per_m2": 3.23, "asymmetry": 0.53, "Vzz_axis": "at 42° to its shortest bond (to Y)"}, "Se2": {"Vzz_1e21_V_per_m2": 3.13, "asymmetry": 0.51}}}, "ground_state": {"method": "r²SCAN+rVV10", "program": "dft", "energy_above_hull_meV_per_atom": 12, "magnetic_order": "antiferromagnetic"}, "notes_on_the_results": {"notes": ["In 10²¹ V/m², Vzz comes out as +6.8 (asymmetry 0.16) at U. That isn't given as a value, since the f shell may be partly filled, and this calculation can't be relied on for which of its orbitals are filled.", "By Löwdin's projections, Se1's p orbital along the axis of Vzz holds 1.51 electrons, and the two across it 1.54 each on average; Se2's p orbital along the axis of Vzz holds 1.51 electrons, and the two across it 1.54 each on average. These counts move charge from anions to cations, so they compare only between sites with like neighbours, and to about 0.03 electron. In our tests an imbalance of under 0.2 electron followed the gradient poorly.", "The remaining notes are on the crystal's structure and ground state.", "The ground state's band edges weren't searched for again with spin–orbit coupling, so its gap with that may be too wide."]}, "run_times": {"this_property": ["r²SCAN+rVV10 single point with electric field gradients, with its SCF unconverged (24 atoms, 72 k-points, spin-polarised): 15 min on 16 vCPUs (Intel Xeon).", "r²SCAN+rVV10 single point with electric field gradients (24 atoms, 72 k-points, spin-polarised): 28 min on 32 vCPUs (Intel Xeon).", "r²SCAN+rVV10 single point, with its SCF unconverged (24 atoms, 72 k-points, spin-polarised): 19 min on 16 vCPUs (Intel Xeon).", "r²SCAN+rVV10 single point (24 atoms, 72 k-points, spin-polarised): 20 min on 32 vCPUs (Intel Xeon).", "Together these used 34 vCPU-hours."]}}